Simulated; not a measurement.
{"formula": "AgGaGe2Se6", "space_group": "Cc", "property": "spin–orbit splittings at the band edges", "method": {"name": "r²SCAN with spin–orbit coupling", "program": "dft", "known_error": "In our tests on 11 semiconductors with no atom heavier than tellurium, r²SCAN's split-off energies were typically 5% under the measured ones (in Carrier and Wei, arXiv:cond-mat/0403409), while its gaps are usually too narrow, and its spin splittings have had only one test against measurement (Sakano et al., arXiv:1205.3005)."}, "notes": ["The bands, and so the gap, were made self-consistent with spin–orbit coupling, with no atom moved.", "Coordinates of k are in the reciprocal axes of the conventional cell.", "The remaining notes are on the crystal's structure and ground state.", "r²SCAN+rVV10 puts Cu's and Ag's filled d levels too high, so such a compound's gap is typically 0.6 to 1.1 eV too narrow, and can close."], "structure": {"cell": {"a": 7.082, "b": 12.44, "c": 12.41, "beta": 105.43}, "sites": [["Ag", "4a", 0, 0.2055, 0], ["Ga", "4a", 0.0618, 0.124, 0.5853], ["Ge", "4a", 0.2207, 0.0035, 0.8574], ["Ge", "4a", 0.4325, 0.2552, 0.8046], ["Se", "4a", 0.0198, 0.4276, 0.3353], ["Se", "4a", 0.2361, 0.0324, 0.0468], ["Se", "4a", 0.24, 0.2927, 0.6218], ["Se", "4a", 0.2572, 0.1819, 0.3164], ["Se", "4a", 0.2788, 0.3369, 0.932], ["Se", "4a", 0.4339, 0.4259, 0.2388]], "relaxed_in": "r²SCAN+rVV10", "starting_structure": "a calculated one from the Materials Project"}, "values": {"r²SCAN_gap_without_the_coupling_eV": 1.51, "r²SCAN_gap_with_the_coupling_eV": 1.5, "valence_top_at": "near k = (0.19, 0.62, −0.42)", "conduction_bottom_at": "near k = (0.03, 0, 0)", "valence_spin_splitting_meV": 20, "conduction_spin_splitting_meV": 2, "conduction_spin_splitting_coefficient_α_eV_Å": 0.1}, "measured": ["Measured on AgGaGe2Se6 (Fdd2): optical gap 2.16 eV (single crystal, 300 K, at fixed absorption level 300 cm-1, optical transmission)."], "ground_state": {"method": "r²SCAN+rVV10", "program": "dft", "energy_above_hull_meV_per_atom": 18, "magnetic_order": "none"}, "notes_on_the_results": {"notes": ["Without the coupling, neither edge is a threefold level that lies clear of the other bands, so no split-off energy is given.", "Spins at the valence edge: the band's two branches lie 20 meV apart. The edge is a valley away from the k-points at which time reversal makes them meet, so it has no linear coefficient. Of such points the band comes nearest to the edge at the zone-boundary point k = (0.5, 0.5, 0), 29 meV lower, near which its branches part by 2αk, with α of 0.14 eV Å roughly along [0 1 0], 0.06 roughly along [3 0 −1], and next to nothing at right angles to both.", "Spins at the conduction edge: the band's two branches lie 1.7 meV apart. The edge lies 0.026 Å⁻¹ from Γ, where time reversal makes them meet, and under 1 meV lower than the band there. Near Γ they part by 2αk, with a linear coefficient α of 0.10 eV Å along [0 1 0], 0.05 roughly along [3 0 2], and next to nothing at right angles to both. The edge was found in a direction in which α is under 0.05 eV Å. The spins turn the opposite way to k as k goes round the point, in Dresselhaus's pattern. Their component along any one axis makes up at most 81% of their squared length, with each direction of k weighted by its splitting squared. Rashba's pattern makes up 12% of the spins' squared length, with the same weights."]}, "run_times": {"this_property": ["r²SCAN single point, 2 runs (20 atoms): 38 s (24 k-points) and 62 s (75 k-points) on 4 vCPUs.", "r²SCAN single point with band energies, 3 runs (20 atoms, 24 k-points): from 54 s (bands at 35 k-points) to 69 s (bands at 25 k-points) on 4 vCPUs, summing to 3.0 min.", "r²SCAN+SOC single point with band energies (20 atoms, 24 k-points, with a search for the band edges over many further k-points): 3.2 min on 16 vCPUs (AMD EPYC).", "Together these used 70 vCPU-minutes."]}}